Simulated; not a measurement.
{"film": "amorphous In–Ga oxide (In:Ga = 3:1)", "defect": "one added H", "series": "Added H atoms in amorphous In–Ga oxide (In:Ga = 3:1), from site to site", "method": "Plane-wave PAW DFT in our DFT code, at the one k-point (¼, ¼, ¼) and at the film's own fixed lattice. r²SCAN found the structures, with the middle of a smooth cutoff at 330 eV in the searches and then at 540 eV. HSE06, DD-PBE0 and HISS are single points at those structures, at 510 eV. DD-PBE0 has 1/ε∞ = 0.255 of exact exchange, by the film's calculated ε∞, and HISS is a double range-separated hybrid. An even number of electrons was relaxed without spin, and then tested for a lower magnetic state in r²SCAN, but in the hybrids only at saddles with a narrow gap. \"HSE06, relaxed\" is no single point, but has each structure converged again in HSE06. At each charge DFT relaxed starting structures about the site, and for a full shell that stayed there a learned potential proposed more. The lowest form at the site was taken, which needn't be the lowest in the cell. Where hops were searched, it then settled, step by step, into any lower minimum that it reaches with its electrons kept, either over less than 0.2 eV or, if that minimum is no hop away, by a way no higher than its lowest hop. Values are for the settled form unless they say otherwise. H was searched throughout one sphere, of radius 3.5 Å about an O, so its forms lie at different places. At +1 it's a hydroxyl. At −1 it was searched as H⁻ on metal, and separately as a hydroxyl beside two electrons that metals trap within 4.2 Å of the H, and a level takes the lower of those in each method unless it says otherwise. That second search mostly began by drawing two metals together as the O between them made way. It had no learned potential, hops or settling, so how fast its form arises is unknown, and charge 0 wasn't started from it. A formation energy has the Fermi level at the conduction edge, counts O from ½O₂ and H from ½H₂ at rest, and has Kumagai and Oba's correction for a charge's images. A level (q/q′) is the Fermi level at which those charges tie. Levels are counted from the same method's conduction edge in the perfect cell, with its atoms at rest, so a negative one is in the gap and a positive one in the band. That edge is at Γ, from a 2×2×2 mesh. Electrons that spread over more than a quarter of the atoms are the band's, and give no value. Atoms' shares and charges, lengths and harmonic wavenumbers are r²SCAN's. A free energy adds the ideal gas and three modes for each atom that comes or goes, and no other change in the film's vibrations or edges. To see whether the glass itself had relaxed, each full shell's form was undone, with any missing O put back in the best of up to 25 holes. A form one hop away wasn't, and may include such a gain. It's the end of one of the lowest few hops, and others may end lower. In, Ga and Zn count as bonded to O within 2.65, 2.35 and 2.5 Å, and to H within 2.45, 2.2 and 2.25. A bond to O is broken or made if it passes that by 0.15 Å on both sides. Coordinates are in Å from the O, the vacant site, the H or the middle of two H.", "film's_making": "The film is modelled by 8 cubic, periodic and stoichiometric cells of 180 atoms, with no surface and no hydrogen of their own. A learned potential cooled each from a melt, at 10 K/ps from 1,900 to 700 K, at no pressure. r²SCAN relaxed the cells to zero pressure, though a cube keeps a shear stress of about 1 GPa, and aged them: it put a vacancy (neutral, and +2) or a proton at each O, or a hydride beside each metal atom, relaxed, undid that and relaxed again, and kept any form that was over 0.04 eV lower with no O–O or metal–metal bond. A wider search can still find lower ones. A sputtered or ALD film isn't made so, and its structure may differ.", "known_errors": "At 34 sites r²SCAN's search was repeated with twice the effort and another seed. Of their 60 forms, 49 kept their energy within 0.05 eV. Seven came out lower, by up to 0.4 eV (about 30% of r²SCAN's gap), and four higher, by up to 0.75. Forms in five compositions were relaxed again in cells eight times as large, in r²SCAN at the lower cutoff and with no new search. Some bare vacancies then gave their electrons to the band, and fell by 0.4 to 1.5 eV (30% of r²SCAN's gap or more), so the small cell can hold forms that a film wouldn't. They were all three neutral ones whose filled level lay within 0.3 eV of the conduction edge, three of 13 from there to 0.7, and seven of nine at +1 within 0.6, but none of 13 deeper forms. With electrons kept at the defect, 39 levels moved by 0.05 eV (root mean square; 4% of that gap), and 81 formation energies by 0.06, but 20 others, in which more than five atoms move over 0.5 Å, by 0.18 (15%). At the same structures, 16 r²SCAN levels differed in VASP by 0.04 eV, and 40 formation energies by 0.07 (root mean squares; 3 and 5% of the gap). From each method's conduction edge, 29 levels lay on average 0.57 eV higher in r²SCAN than in the RPA with G₀W₀'s edge, and 0.40 higher in HSE06 (19 and 14% of G₀W₀'s gap). DD-PBE0's and HISS's differed from the RPA's by 2 and 5% of it (root mean squares), though their gaps are 17% wider. Those tests were made before the hydroxyl was searched at −1. With about twice the starts its energy stayed within 0.05 eV at 17 of 24 sites, fell at six, by up to 0.3 eV (about 25% of r²SCAN's gap), and rose at one, by 0.4. A site then also starts from the whole cell's other minima, which lowered about one in eight, by a median of 0.3 eV and up to 1.2. Others may be missed by as much. In cells eight times as large, 20 forms with two electrons trapped beside one H were relaxed again too. Five of the nine whose filled level lay over r²SCAN's conduction edge or within 0.3 eV of it gave them to the band, but none of 11 deeper ones. With their electrons kept, their levels moved by 0.05 eV (root mean square; 3% of r²SCAN's gap). With the hydroxyl, 13 r²SCAN levels differed in VASP by 0.02 eV (2% of the gap), and 11 lay on average 0.57 eV over the RPA's, HSE06's 0.36 over, DD-PBE0's 0.04 under and HISS's 0.06 over (19, 12, 1 and 2% of G₀W₀'s gap). The correction for images puts its whole charge at the H, which by a model of two point charges lowers its level by about 0.02 eV.", "lab_check": "We found no measured thermodynamic level or formation energy of this defect in an amorphous film, so those and their trends with composition are unchecked. r²SCAN and HSE06 make H a shallow donor in crystalline ZnO, In₂O₃ and β-Ga₂O₃, as H or muonium is observed to be, while DD-PBE0 and HISS put its (+1/−1) level 0.3 eV under β-Ga₂O₃'s conduction edge. In dense amorphous InGaZnO₄ each method makes the lowest H⁺ stabler than the lowest H⁻ up to the conduction edge, in all eight cells, and in HSE06 no neutral atom was stable at any of 58 sites, as measured carriers and muons imply. A hydroxyl beside two trapped electrons, which was searched after that check, is stabler than the cell's lowest H⁺ at the edge in one of them in DD-PBE0 and HISS, and in none in r²SCAN or HSE06. With no bar set, H⁻'s filled level there (at the 50 or so sites where it stood out from the valence band) was on average 27% shallower in HSE06 than a measured state that grows with H but may be OH's, and 3 to 6% deeper in HISS and DD-PBE0. Five of hydrogen's harmonic wavenumbers in crystalline ZnO and In₂O₃ were 5.3% from measured ones in r²SCAN (root mean square, with the stretches' anharmonicity taken out), which just misses our bar of 5%. HSE06's gap of amorphous InGaZnO₄ is 21% under measured ones, and DD-PBE0's and HISS's are 8 to 9% over.", "cell": {"atoms": "In54 Ga18 O108", "side_Å": 13.26, "film's_density_g/cm³": 6.51}, "site": "cell 4, site 145, an O that was chosen at random, apart from its cell's others", "cell's_gap_eV": {"r²SCAN": 1.29, "HSE06": 2.25, "DD-PBE0": 2.99, "HISS": 3.19, "HSE06, relaxed": 2.3}, "calculated_static_permittivity_in_the_correction": 15.0, "charges": [{"charge": "+1", "starting_structures": "56, of which 17 went to another place or bonding", "hydrogen_is": "a hydroxyl", "hydrogen": [{"nearest_O_Å": 0.97, "next_O_Å": 2.4, "between_those_O_Å": 3.28, "nearest_O's_metals": "In at 2.08 Å (5 O), In at 2.19 Å (6 O)", "Bader_charge_e": 0.58}], "from_the_chosen_site_Å": 3.08, "film's_change": {"furthest_move": "O by 0.93 Å", "move_over_0.5_Å": "7 O, 4 In and 1 Ga", "bonds_broken": "6 In–O and 1 Ga–O", "bonds_made": "4 In–O"}, "atoms_within_3.5_Å_xyz": "H 0.00 0.00 0.00; O 0.41 -0.88 0.03; O -0.88 1.86 -1.24; O -0.82 -0.44 2.31; In 0.73 -1.62 -1.89; In -1.00 -2.19 1.07; Ga 0.95 -0.04 2.64; In -2.42 0.33 -1.40; O -2.70 -1.07 0.14; O -1.47 -1.36 -2.34; O 1.21 1.76 2.39; In 0.98 1.99 -2.31; O 2.42 2.05 -0.74; O 0.55 0.02 -3.21; O 2.65 -0.45 1.86; O 2.82 -1.03 -1.71", "H's_wavenumbers_cm⁻¹": [3669, 863, 726], "formation_energy_eV": {"r²SCAN": -1.18, "HSE06": -1.12, "DD-PBE0": -0.81, "HISS": -0.91, "HSE06, relaxed": -1.06}, "of_which_the_images'_correction_in_r²SCAN_eV": 0.08}, {"charge": "0", "searched_without": "any start from the hydroxyl beside trapped electrons, which with one electron may be a form too, and the lowest", "starting_structures": "2, of which 2 gave electrons to the conduction band", "no_form": "r²SCAN found none here, and the hybrids weren't tried."}, {"charge": "−1", "searched_as": "H⁻ on metal", "starting_structures": "45, of which 4 went to another place or bonding and 16 gave electrons to the conduction band", "hydrogen_is": "H on metal", "hydrogen": [{"nearest_O_Å": 2.292, "its_metals": "In at 1.82 Å (5 O), In at 1.91 Å (6 O)", "Bader_charge_e": -0.4}], "from_the_chosen_site_Å": 3.29, "film's_change": {"furthest_move": "O by 0.48 Å", "bonds_made": "1 Ga–O"}, "atoms_within_3.5_Å_xyz": "H 0.00 0.00 0.00; In -1.21 0.61 1.21; In 1.84 -0.26 0.45; O -0.14 -0.01 -2.29; O 0.91 -2.12 -0.56; O 0.72 1.40 1.84; O -2.62 -0.47 -0.14; Ga -0.42 -1.86 -2.01; O 2.19 1.28 -1.18; Ga 0.70 1.64 -2.44; O -1.47 -1.03 2.48; O -2.24 2.33 0.41; O 1.81 -1.18 2.44", "H's_wavenumbers_cm⁻¹": [1590, 1120, 537], "highest_filled_Kohn–Sham_level_with_over_8%_on_H,_where_near_or_over_the_valence_edge_eV": {"r²SCAN": -0.58, "HSE06": -1.36, "DD-PBE0": -2.08, "HISS": -2.12, "HSE06, relaxed": -1.43}, "formation_energy_eV": {"r²SCAN": 1.96, "HSE06": 1.84, "DD-PBE0": 1.52, "HISS": 1.49, "HSE06, relaxed": 1.81}, "of_which_the_images'_correction_in_r²SCAN_eV": 0.09, "to_add_for_a_free_energy_eV": {"for its H, against 0.05 bar of H₂": {"100 °C": 0.32}}}, {"charge": "−1", "searched_as": "a hydroxyl beside two trapped electrons", "starting_structures": "93, of which 75 gave electrons to the conduction band, 8 went to another place or bonding and 1 trapped their charge elsewhere in the film", "hydrogen_is": "a hydroxyl", "hydrogen": [{"nearest_O_Å": 0.984, "next_O_Å": 1.92, "between_those_O_Å": 2.9, "nearest_O's_metals": "In at 2.12 Å (5 O), In at 2.23 Å (6 O), In at 2.25 Å (6 O)", "Bader_charge_e": 0.6}], "trapped_electrons": {"of_the_highest_filled_level": "In with 4 O has 24% (and gains 0.72 e), In with 5 O has 10% (and gains 0.24 e)", "closest_of_those_metals": "In–In at 2.72 Å, against 3.40 in the perfect film"}, "from_the_chosen_site_Å": 1.07, "film's_change": {"furthest_move": "In by 1.51 Å", "move_over_0.5_Å": "5 In and 5 O", "bonds_broken": "10 In–O and 1 Ga–O", "bonds_made": "9 In–O"}, "atoms_within_3.5_Å_xyz": "H 0.00 0.00 0.00; O -0.76 0.62 0.12; O 1.50 -1.19 -0.01; In -0.10 2.02 1.57; O -1.87 -1.81 -0.09; In -0.61 1.84 -1.76; In 0.03 -2.56 0.57; O 1.00 2.49 -0.38; In -2.43 -0.32 1.26; O -0.80 -1.65 2.27; O 1.29 0.85 2.57; O -1.63 0.12 -2.56; O 1.05 0.85 -2.74; In 2.70 -0.42 1.54; O -1.66 1.02 2.77", "H's_wavenumbers_cm⁻¹": [3359, 1021, 933], "trapped_electrons'_Kohn–Sham_level_eV": {"r²SCAN": 0.25, "HSE06": -0.13, "DD-PBE0": -0.78, "HISS": -0.5, "HSE06, relaxed": -0.37}, "formation_energy_eV": {"r²SCAN": 1.44, "HSE06": 1.01, "DD-PBE0": 0.7, "HISS": 0.55, "HSE06, relaxed": 0.94}, "of_which_the_images'_correction_in_r²SCAN_eV": 0.11, "relaxed_at_+1,_in_r²SCAN_at_the_lower_cutoff": {"over_the_form_given_at_+1_eV": 1.16, "film's_furthest_atom_from_its_first_place_Å": 1.39}}], "level_(+1/−1)_from_the_conduction_edge_eV": {"r²SCAN": 1.31, "HSE06": 1.06, "DD-PBE0": 0.76, "HISS": 0.73, "HSE06, relaxed": 1.0}, "that_level_with_each_form_at_−1_eV": {"searched as H⁻ on metal": {"r²SCAN": 1.57, "HSE06": 1.48, "DD-PBE0": 1.17, "HISS": 1.2, "HSE06, relaxed": 1.43}, "searched as a hydroxyl beside two trapped electrons": {"r²SCAN": 1.31, "HSE06": 1.06, "DD-PBE0": 0.76, "HISS": 0.73, "HSE06, relaxed": 1.0}}, "stable_charge_at_the_conduction_edge,_before_any_hop": {"r²SCAN": "+1", "HSE06": "+1", "DD-PBE0": "+1", "HISS": "+1", "HSE06, relaxed": "+1"}, "those_methods_agree_on_it": true, "notes": ["At charge +1, the film doesn't go back once the defect is undone, but in r²SCAN stays 0.07 eV over where it began.", "In the second form at −1, in r²SCAN and HSE06, the highest filled level lies over the conduction edge or within 0.3 eV of it, so in a larger cell the band may take its electrons.", "In the second form at −1, the film doesn't go back once the defect is undone, but in r²SCAN stays 1.51 eV over where it began."], "note_on_the_runs": "A run of rough relaxations has up to four, with the time of all and the steps of the longest.", "run_times": ["rough r²SCAN relaxations of a search, in our DFT code, 32 runs (180 to 181 atoms): 65 to 897 s each on 8 vCPUs (AMD EPYC, Intel Xeon).", "relaxations with a learned potential, and not DFT, 2 runs (181 atoms): 7 to 11 s each on one shared H100.", "r²SCAN relaxation and single point, in our DFT code, 5 runs (180 to 181 atoms): 159 to 469 s each on 8 vCPUs (AMD EPYC, Intel Xeon).", "single points in HSE06, DD-PBE0, HISS, with the search for lower states, in our DFT code, 3 runs (180 to 181 atoms): 38 to 42 s each on one H200.", "HSE06 relaxation and single point, in our DFT code, 3 runs (180 to 181 atoms): 21 to 24 s each on one H200.", "r²SCAN force constants by finite differences, in our DFT code, 3 runs (181 atoms): 207 to 1,134 s each on 8 vCPUs (AMD EPYC, Intel Xeon).", "the molecule H₂ in each method, in our DFT code (2 atoms): 44 s on one H200.", "rough r²SCAN relaxations of a search, in our DFT code, 26 runs (180 to 181 atoms): 149 to 1,881 s each on 4 vCPUs (AMD EPYC, Intel Xeon).", "single points in HSE06, DD-PBE0, HISS, with the search for lower states, in our DFT code (181 atoms): 77 s on one H100.", "HSE06 relaxation and single point, in our DFT code (181 atoms): 37 s on one H100.", "rough r²SCAN relaxations of a search, in our DFT code (180 atoms): 8 s on one H200.", "r²SCAN relaxation and single point, in our DFT code (180 atoms): 12 s on one H200.", "single points in r²SCAN, HSE06, DD-PBE0, HISS, with the search for lower states, in our DFT code (180 atoms): 150 s on one H200.", "single points in HSE06, with the search for lower states, in our DFT code (180 atoms): 41 s on one H200."]}